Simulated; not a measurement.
{"material": "CaTiO₃/Ba₀.₅Pb₀.₅TiO₃ on SrTiO₃(001)", "family": "junctions of perovskite oxides", "design": {"substrate": "SrTiO3", "face": "001", "first": "CaTiO3", "second": "Ba0.5Pb0.5TiO3"}, "junction": "CaTiO₃/Ba₀.₅Pb₀.₅TiO₃ on SrTiO₃(001)", "structure": "perovskite", "substrate": "SrTiO₃", "face": "(001)", "method": {"program": "dft", "version": "0.2.0 for most permittivities and relaxations of superlattices", "settings": "PAW at 520 eV. Each layer is relaxed in r²SCAN as a strained bulk crystal. Its band edges are those of a dielectric-dependent hybrid, which is PBE0 with its share of exact exchange set once to the inverse of the layer's electronic permittivity in r²SCAN. r²SCAN adds the shifts from a finer k-mesh and from spin–orbit coupling. The potentials at the atoms of an r²SCAN superlattice line up the two layers, whose middles are held while the interfaces relax, and the barriers are the mean of its two interfaces'."}, "check_against_measurements": {"summary": "The barrier for holes was compared with five measured junctions (Schafranek et al., 2011; Treske et al., 2015; Baniecki et al., 2017; Kim et al., 2019; Hoffmann et al., 2026), which are too few for a verdict. Two of the five are photoemission values that their authors think 0.3 and 0.4 eV too small, and two more junctions were left out since laboratories disagree. Its mean error was 0.58 eV in a value, more than the measured values' mean size of 0.34 eV, and 0.43 eV in a change between two junctions, which beats predicting no change (0.73 eV) only through one of the five. Two barriers calculated as 1.1 eV were measured as 0.16 and 0.30 eV, and one calculated as −0.54 eV as 0.15 eV. HSE06, which hadn't been chosen beforehand, did better on the same five, with 0.37 eV in a value and 0.16 eV in a change. The barrier for electrons did worse than predicting no change, with a mean error of 1.2 eV on six junctions, whose values were derived from valence offsets and gaps, or from tunnelling fits that their authors call underestimates (Kim et al., 2017 and 2019; Cho et al., 2021). Alloys and the gaps are unchecked.", "properties": {"barrier for holes": {"bar": "missed, with too few cases, an error in a change of 0.43 eV, against a bar of 0.35 and 0.73 for predicting no change, and an error in a value of 0.58 eV, against a bar of 0.17", "least_change_taken_as_resolved": "0.75 eV"}}, "failed": {"barrier for electrons": "an error in a change of 0.83 eV, against a bar of 0.13 and 0.27 for predicting no change"}}, "warnings": "An alloy is one small ordered cell, the interfaces are undoped, and the atoms don't vibrate. Whether a layer could be grown, or would relax its strain, separate or take another structure, is untested. Each bulk layer keeps a centre of inversion, so a ferroelectric is calculated unpolarised. The superlattice's free planes can polarise. In five junctions with a titanate, barring their moves in the plane changed the r²SCAN line-up by up to 0.05 eV. Relaxed in the DFT code's r²SCAN, eleven alloys' lattice constants lay from 0.1% below to 0.8% above the interpolated ones, so an alloy's strains can be out by that much. Two B cations in equal amounts are in rock-salt order, whose gap may be far from a random alloy's. The layers share an AO plane at one interface and a BO₂ plane at the other, and the barriers are the mean of the two. Those planes leave no charge even where the cations' valences differ, so any electron gas is left out.", "definitions": "The barrier for electrons is the second layer's conduction edge less the first's, and that for holes is the first's valence edge less the second's. Of the four methods, the last is the result, and the only one that the check against measurements speaks of. The substrate only sets the lattice in the plane. Strain is positive under tension, against a lattice that in an alloy is interpolated linearly between calculated ones.", "barriers_from_the_first_layer_into_the_second_eV": {"r²SCAN": {"electrons": -0.244, "holes": -0.691}, "HSE06": {"electrons": -0.287, "holes": -0.957}, "dielectric-dependent hybrid": {"electrons": -0.363, "holes": -0.978}, "that hybrid with spin–orbit coupling": {"electrons": -0.387, "holes": -0.983}}, "calculated_alignment": "straddling (type I)", "layers": [{"material": "CaTiO₃", "is_an_ordered_model_of_an_alloy": false, "strains_along_the_cell_vectors_in_the_plane_percent": [2.28, 2.28], "principal_strains_in_the_plane_percent": [2.28, 2.28], "strain_along_the_growth_percent": -1.46, "mean_bonds_A": {"Ti–O": 1.975}, "mean_B_O_B_angles_degrees": {"in the plane": 156.4, "across the plane": 153.1}, "electronic_permittivity_r2scan": 5.69, "share_of_exact_exchange": 0.176, "orbitals_of_the_edges_r2scan": {"valence": {"O 2p": 0.993}, "conduction": {"O 2p": 0.022, "Ti 3d": 0.977}}, "gap_eV": {"r²SCAN": 2.691, "HSE06": 3.796, "dielectric-dependent hybrid": 3.841, "that hybrid with spin–orbit coupling": 3.834}, "structure_before_relaxing_A": {"symbols": ["O", "O", "O", "O", "O", "O", "O", "O", "O", "O", "O", "O", "Ti", "Ti", "Ti", "Ti", "Ca", "Ca", "Ca", "Ca"], "cell": [[5.524, 0.0, 0.0], [0.0, 5.524, 0.0], [0.0, 0.0, 7.535498]], "positions": [[1.2429, 1.5191, -0.188392], [4.0049, 1.2429, 0.188392], [1.5191, 4.2811, -0.188392], [4.2811, 4.0049, 0.188392], [0.276194, 0.0, 1.883874], [2.485806, 2.762, 1.883874], [1.2429, 1.5191, 3.956141], [4.0049, 1.2429, 3.579357], [1.5191, 4.2811, 3.956141], [4.2811, 4.0049, 3.579357], [-0.276194, 0.0, 5.651623], [3.038194, 2.762, 5.651623], [0.0, 0.0, 0.0], [2.762, 2.762, 0.0], [0.0, 0.0, 3.767749], [2.762, 2.762, 3.767749], [2.762, 0.0, 1.883874], [0.0, 2.762, 1.883874], [2.762, 0.0, 5.651623], [0.0, 2.762, 5.651623]]}, "structure_after_relaxing_A": {"symbols": ["O", "O", "O", "O", "O", "O", "O", "O", "O", "O", "O", "O", "Ti", "Ti", "Ti", "Ti", "Ca", "Ca", "Ca", "Ca"], "cell": [[5.524, 0.0, 0.0], [0.0, 5.524, 0.0], [0.0, 0.0, 7.526673]], "positions": [[1.194969, 1.569515, 7.216688], [3.956969, 1.192485, 0.309985], [1.567031, 4.331515, 7.216688], [4.329031, 3.954485, 0.309985], [0.437428, 0.104485, 1.881668], [2.324572, 2.866485, 1.881668], [1.194969, 1.569515, 4.073322], [3.956969, 1.192485, 3.453351], [1.567031, 4.331515, 4.073322], [4.329031, 3.954485, 3.453351], [5.086572, -0.104485, 5.645005], [3.199428, 2.657515, 5.645005], [0.0, -0.0, 0.0], [2.762, 2.762, 0.0], [0.0, -0.0, 3.763337], [2.762, 2.762, 3.763337], [2.803752, -0.211277, 1.881668], [-0.041752, 2.550723, 1.881668], [2.720248, 0.211277, 5.645005], [0.041752, 2.973277, 5.645005]]}}, {"material": "Ba₀.₅Pb₀.₅TiO₃", "is_an_ordered_model_of_an_alloy": true, "strains_along_the_cell_vectors_in_the_plane_percent": [-1.46, -1.46], "principal_strains_in_the_plane_percent": [-1.46, -1.46], "strain_along_the_growth_percent": 1.21, "mean_bonds_A": {"Ti–O": 1.971}, "mean_B_O_B_angles_degrees": {"in the plane": 179.4, "across the plane": 180.0}, "electronic_permittivity_r2scan": 6.72, "share_of_exact_exchange": 0.149, "orbitals_of_the_edges_r2scan": {"valence": {"O 2p": 0.739, "Pb 6s": 0.26}, "conduction": {"Ti 3d": 0.998}}, "gap_eV": {"r²SCAN": 1.756, "HSE06": 2.552, "dielectric-dependent hybrid": 2.501, "that hybrid with spin–orbit coupling": 2.465}, "structure_before_relaxing_A": {"symbols": ["O", "O", "O", "O", "O", "O", "O", "O", "O", "O", "O", "O", "Ti", "Ti", "Ti", "Ti", "Ba", "Pb", "Ba", "Pb"], "cell": [[5.524, 0.0, 0.0], [0.0, 5.524, 0.0], [0.0, 0.0, 7.999412]], "positions": [[1.2429, 1.5191, -0.199962], [4.0049, 1.2429, 0.199962], [1.5191, 4.2811, -0.199962], [4.2811, 4.0049, 0.199962], [0.276232, 0.0, 1.999853], [2.485768, 2.762, 1.999853], [1.2429, 1.5191, 4.199668], [4.0049, 1.2429, 3.799744], [1.5191, 4.2811, 4.199668], [4.2811, 4.0049, 3.799744], [-0.276232, 0.0, 5.999559], [3.038232, 2.762, 5.999559], [0.0, 0.0, 0.0], [2.762, 2.762, 0.0], [0.0, 0.0, 3.999706], [2.762, 2.762, 3.999706], [2.762, 0.0, 1.999853], [0.0, 2.762, 1.999853], [2.762, 0.0, 5.999559], [0.0, 2.762, 5.999559]]}, "structure_after_relaxing_A": {"symbols": ["O", "O", "O", "O", "O", "O", "O", "O", "O", "O", "O", "O", "Ti", "Ti", "Ti", "Ti", "Ba", "Pb", "Ba", "Pb"], "cell": [[5.524, 0.0, 0.0], [0.0, 5.524, 0.0], [0.0, 0.0, 8.024767]], "positions": [[1.37416, 1.387846, 8.024655], [4.149729, 1.387726, 0.000211], [1.374271, 4.136274, 8.024557], [4.14984, 4.136154, 0.000113], [0.000248, -8.2e-05, 2.006192], [2.761633, 2.762015, 2.006192], [1.37416, 1.387846, 4.012496], [4.149729, 1.387726, 4.012173], [1.374271, 4.136274, 4.012594], [4.14984, 4.136154, 4.012271], [5.523752, 8.2e-05, 6.018575], [2.762367, 2.761985, 6.018575], [-0.0, 0.0, 0.0], [2.762, 2.762, 0.0], [-0.0, 0.0, 4.012384], [2.762, 2.762, 4.012384], [2.762056, -6e-06, 2.006192], [0.000102, 2.761954, 2.006192], [2.761944, 6e-06, 6.018575], [-0.000102, 2.762046, 6.018575]]}}], "superlattice": {"thicknesses_A": {"Ba₀.₅Pb₀.₅TiO₃": 22.1, "CaTiO₃": 24.5}, "atoms_held": [1, 3, 6, 8, 11, 14, 17, 20, 23, 26, 29, 31, 34, 36, 39, 42, 45, 48, 51, 53, 56, 59, 63, 66, 70, 73, 76, 79, 82, 85, 89, 92, 95, 98, 102, 105, 108, 111, 115, 118], "structure_before_relaxing_A": {"symbols": ["O", "O", "O", "O", "O", "O", "O", "O", "O", "O", "O", "O", "O", "O", "O", "O", "O", "O", "O", "O", "O", "O", "O", "O", "O", "O", "O", "O", "O", "O", "O", "O", "O", "Ti", "Ti", "Ti", "Ti", "Ti", "Ti", "Ti", "Ti", "Ti", "Ti", "Ti", "Ba", "Ba", "Ba", "Pb", "Pb", "Pb", "Ba", "Ba", "Pb", "Pb", "Pb", "O", "O", "O", "O", "O", "O", "O", "O", "O", "O", "O", "O", "O", "O", "O", "O", "O", "O", "O", "O", "O", "O", "O", "O", "O", "O", "O", "O", "O", "O", "O", "O", "O", "O", "O", "O", "O", "O", "O", "Ti", "Ti", "Ti", "Ti", "Ti", "Ti", "Ti", "Ti", "Ti", "Ti", "Ti", "Ti", "Ti", "Ca", "Ca", "Ca", "Ca", "Ca", "Ca", "Ca", "Ca", "Ca", "Ca", "Ca", "Ca", "Ca"], "cell": [[5.524, 0.0, 0.0], [0.0, 5.524, 0.0], [0.0, 0.0, 46.529796]], "positions": [[1.37416, 1.387846, 46.529684], [1.37416, 1.387846, 8.024655], [1.37416, 1.387846, 16.049422], [4.149729, 1.387726, 8.024978], [4.149729, 1.387726, 16.049745], [1.374271, 4.136274, 46.529586], [1.374271, 4.136274, 8.024557], [1.374271, 4.136274, 16.049324], [4.14984, 4.136154, 8.02488], [4.14984, 4.136154, 16.049647], [0.000248, 5.523918, 2.006192], [0.000248, 5.523918, 10.030959], [0.000248, 5.523918, 18.055726], [2.761633, 2.762015, 2.006192], [2.761633, 2.762015, 10.030959], [2.761633, 2.762015, 18.055726], [1.37416, 1.387846, 4.012496], [1.37416, 1.387846, 12.037263], [1.37416, 1.387846, 20.06203], [4.149729, 1.387726, 4.012173], [4.149729, 1.387726, 12.03694], [4.149729, 1.387726, 20.061707], [1.374271, 4.136274, 4.012594], [1.374271, 4.136274, 12.037361], [1.374271, 4.136274, 20.062128], [4.14984, 4.136154, 4.012271], [4.14984, 4.136154, 12.037038], [4.14984, 4.136154, 20.061805], [5.523752, 8.2e-05, 6.018575], [5.523752, 8.2e-05, 14.043342], [2.762367, 2.761985, 6.018575], [2.762367, 2.761985, 14.043342], [2.762367, 2.761985, 22.068109], [0.0, 0.0, -0.0], [0.0, 0.0, 8.024767], [0.0, 0.0, 16.049534], [2.762, 2.762, 8.024767], [2.762, 2.762, 16.049534], [0.0, 0.0, 4.012384], [0.0, 0.0, 12.037151], [0.0, 0.0, 20.061918], [2.762, 2.762, 4.012384], [2.762, 2.762, 12.037151], [2.762, 2.762, 20.061918], [2.762056, 5.523994, 2.006192], [2.762056, 5.523994, 10.030959], [2.762056, 5.523994, 18.055726], [0.000102, 2.761954, 2.006192], [0.000102, 2.761954, 10.030959], [0.000102, 2.761954, 18.055726], [2.761944, 6e-06, 6.018575], [2.761944, 6e-06, 14.043342], [5.523898, 2.762046, 6.018575], [5.523898, 2.762046, 14.043342], [5.523898, 2.762046, 22.068109], [1.194969, 1.569515, 23.639792], [1.194969, 1.569515, 31.166465], [1.194969, 1.569515, 38.693138], [3.956969, 1.192485, 24.259762], [3.956969, 1.192485, 31.786435], [3.956969, 1.192485, 39.313108], [3.956969, 1.192485, 0.309985], [1.567031, 4.331515, 23.639792], [1.567031, 4.331515, 31.166465], [1.567031, 4.331515, 38.693138], [4.329031, 3.954485, 24.259762], [4.329031, 3.954485, 31.786435], [4.329031, 3.954485, 39.313108], [4.329031, 3.954485, 0.309985], [0.437428, 0.104485, 25.831445], [0.437428, 0.104485, 33.358118], [0.437428, 0.104485, 40.884791], [2.324572, 2.866485, 25.831445], [2.324572, 2.866485, 33.358118], [2.324572, 2.866485, 40.884791], [1.194969, 1.569515, 28.023099], [1.194969, 1.569515, 35.549772], [1.194969, 1.569515, 43.076445], [3.956969, 1.192485, 27.403128], [3.956969, 1.192485, 34.929801], [3.956969, 1.192485, 42.456474], [1.567031, 4.331515, 28.023099], [1.567031, 4.331515, 35.549772], [1.567031, 4.331515, 43.076445], [4.329031, 3.954485, 27.403128], [4.329031, 3.954485, 34.929801], [4.329031, 3.954485, 42.456474], [5.086572, 5.419515, 22.068109], [5.086572, 5.419515, 29.594782], [5.086572, 5.419515, 37.121455], [5.086572, 5.419515, 44.648128], [3.199428, 2.657515, 29.594782], [3.199428, 2.657515, 37.121455], [3.199428, 2.657515, 44.648128], [0.0, 0.0, 23.949777], [0.0, 0.0, 31.47645], [0.0, 0.0, 39.003123], [2.762, 2.762, 23.949777], [2.762, 2.762, 31.47645], [2.762, 2.762, 39.003123], [2.762, 2.762, -0.0], [0.0, 0.0, 27.713114], [0.0, 0.0, 35.239787], [0.0, 0.0, 42.76646], [2.762, 2.762, 27.713114], [2.762, 2.762, 35.239787], [2.762, 2.762, 42.76646], [2.803752, 5.312723, 25.831445], [2.803752, 5.312723, 33.358118], [2.803752, 5.312723, 40.884791], [5.482248, 2.550723, 25.831445], [5.482248, 2.550723, 33.358118], [5.482248, 2.550723, 40.884791], [2.720248, 0.211277, 22.068109], [2.720248, 0.211277, 29.594782], [2.720248, 0.211277, 37.121455], [2.720248, 0.211277, 44.648128], [0.041752, 2.973277, 29.594782], [0.041752, 2.973277, 37.121455], [0.041752, 2.973277, 44.648128]]}, "structure_after_relaxing_A": {"symbols": ["O", "O", "O", "O", "O", "O", "O", "O", "O", "O", "O", "O", "O", "O", "O", "O", "O", "O", "O", "O", "O", "O", "O", "O", "O", "O", "O", "O", "O", "O", "O", "O", "O", "Ti", "Ti", "Ti", "Ti", "Ti", "Ti", "Ti", "Ti", "Ti", "Ti", "Ti", "Ba", "Ba", "Ba", "Pb", "Pb", "Pb", "Ba", "Ba", "Pb", "Pb", "Pb", "O", "O", "O", "O", "O", "O", "O", "O", "O", "O", "O", "O", "O", "O", "O", "O", "O", "O", "O", "O", "O", "O", "O", "O", "O", "O", "O", "O", "O", "O", "O", "O", "O", "O", "O", "O", "O", "O", "O", "Ti", "Ti", "Ti", "Ti", "Ti", "Ti", "Ti", "Ti", "Ti", "Ti", "Ti", "Ti", "Ti", "Ca", "Ca", "Ca", "Ca", "Ca", "Ca", "Ca", "Ca", "Ca", "Ca", "Ca", "Ca", "Ca"], "cell": [[5.524, 0.0, 0.0], [0.0, 5.524, 0.0], [0.0, 0.0, 46.529796]], "positions": [[1.319957, 1.431611, 46.306776], [1.37416, 1.387846, 8.024655], [1.377207, 1.347084, 16.037247], [4.149729, 1.387726, 8.024978], [4.143924, 1.350098, 16.07811], [1.518334, 4.214952, 46.296947], [1.374271, 4.136274, 8.024557], [1.360831, 4.093856, 16.022186], [4.14984, 4.136154, 8.02488], [4.148089, 4.093633, 16.076407], [0.08102, 5.444421, 2.016612], [0.000248, 5.523918, 10.030959], [0.054301, 5.425972, 18.055779], [2.674778, 2.766207, 2.011317], [2.761633, 2.762015, 10.030959], [2.673161, 2.774646, 18.059513], [1.394306, 1.340371, 4.052036], [1.37416, 1.387846, 12.037263], [1.430528, 1.306631, 20.210983], [4.151414, 1.345831, 3.989868], [4.149729, 1.387726, 12.03694], [4.164494, 1.360781, 19.961768], [1.37554, 4.096803, 4.05622], [1.374271, 4.136274, 12.037361], [1.427, 4.142004, 20.227248], [4.160593, 4.088974, 3.972145], [4.14984, 4.136154, 12.037038], [4.152229, 4.119215, 20.003804], [5.505292, -0.058329, 6.021895], [5.523752, 8.2e-05, 14.043342], [2.805349, 2.766803, 6.026995], [2.762367, 2.761985, 14.043342], [2.981351, 2.658567, 22.016516], [-0.03115, 0.111922, -0.018213], [0.0, 0.0, 8.024767], [0.001673, 0.073901, 16.053728], [2.762, 2.762, 8.024767], [2.746058, 2.813976, 16.0613], [-0.006017, 0.090646, 4.013809], [0.0, 0.0, 12.037151], [-0.020315, 0.083834, 20.093225], [2.720748, 2.815563, 4.006197], [2.762, 2.762, 12.037151], [2.773464, 2.832653, 20.087263], [2.752828, 5.558769, 2.008783], [2.762056, 5.523994, 10.030959], [2.758513, 5.561873, 18.06993], [-0.058308, 2.924991, 2.070546], [0.000102, 2.761954, 10.030959], [-0.014455, 2.918996, 18.016303], [2.755336, 0.018715, 6.026284], [2.761944, 6e-06, 14.043342], [5.475813, 2.857612, 6.041865], [5.523898, 2.762046, 14.043342], [5.529737, 2.784519, 21.983672], [1.20899, 1.590007, 23.787144], [1.194969, 1.569515, 31.166465], [1.168244, 1.548997, 38.678359], [3.942707, 1.217619, 24.216902], [3.956969, 1.192485, 31.786435], [3.956704, 1.147733, 39.310651], [4.076799, 1.266866, 0.093455], [1.64473, 4.421992, 23.664234], [1.567031, 4.331515, 31.166465], [1.594491, 4.311678, 38.684076], [4.382779, 3.967664, 24.224376], [4.329031, 3.954485, 31.786435], [4.330603, 3.909578, 39.3124], [4.285617, 3.996822, 0.149961], [0.409687, 0.079644, 25.838081], [0.437428, 0.104485, 33.358118], [0.443714, 0.120205, 40.879969], [2.337337, 2.918429, 25.831348], [2.324572, 2.866485, 33.358118], [2.321562, 2.86573, 40.879285], [1.137583, 1.582035, 28.009616], [1.194969, 1.569515, 35.549772], [1.173067, 1.632548, 43.070915], [3.892995, 1.174067, 27.390089], [3.956969, 1.192485, 34.929801], [3.911295, 1.194518, 42.475162], [1.563612, 4.368696, 28.042582], [1.567031, 4.331515, 35.549772], [1.603316, 4.395758, 43.040712], [4.337492, 3.904099, 27.409443], [4.329031, 3.954485, 34.929801], [4.380476, 3.962111, 42.456795], [5.224213, 5.543237, 22.024386], [5.076476, 5.412556, 29.59761], [5.086572, 5.419515, 37.121455], [5.161994, 5.418648, 44.638365], [3.192217, 2.649266, 29.594847], [3.199428, 2.657515, 37.121455], [3.143173, 2.701738, 44.634306], [0.087239, -0.128897, 23.950148], [0.0, 0.0, 31.47645], [-0.014591, 0.089841, 38.991025], [2.763412, 2.637413, 23.969671], [2.762, 2.762, 31.47645], [2.779978, 2.850513, 38.992357], [2.78521, 2.858694, -0.018895], [0.132163, 0.00366, 27.745124], [0.0, 0.0, 35.239787], [0.03241, -0.116838, 42.744212], [2.895929, 2.72794, 27.685418], [2.762, 2.762, 35.239787], [2.720235, 2.654163, 42.749846], [2.850678, 5.268137, 25.790946], [2.803752, 5.312723, 33.358118], [2.802113, 5.295684, 40.906043], [5.535826, 2.504951, 25.825751], [5.482248, 2.550723, 33.358118], [5.481635, 2.530134, 40.907539], [2.801487, 0.095617, 21.94608], [2.755828, 0.209069, 29.607116], [2.720248, 0.211277, 37.121455], [2.764943, 0.168857, 44.663521], [0.066102, 2.984291, 29.602682], [0.041752, 2.973277, 37.121455], [0.001965, 2.927212, 44.720228]]}}, "run_times": ["r²SCAN relaxation of a strained layer in the DFT code, 4 runs (20 atoms): 21 to 40 s each on 16 vCPUs (AMD EPYC).", "r²SCAN bands and permittivity of a strained layer in the DFT code, 2 runs (20 atoms): 64 to 89 s each on 16 vCPUs (AMD EPYC).", "r²SCAN, HSE06, dielectric-dependent hybrid and spin–orbit levels of a strained layer in the DFT code, 2 runs (20 atoms): 117 to 130 s each on 16 vCPUs (AMD EPYC, Intel Xeon).", "r²SCAN relaxation of the superlattice (120 atoms): 676 s on 16 vCPUs (Intel Xeon)."]}